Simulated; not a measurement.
{"formula": "CaPt2Si2", "space_group": "I4/mmm", "property": "orbital make-up of the electronic states", "method": {"name": "r²SCAN, with Löwdin's projections of the states", "program": "our DFT code", "known_error": "In our tests on 61 crystals, our DFT code and VASP agreed within 0.05 eV on a centre and 1 point on a share nine times in ten, but another choice of orbitals often changes a share by 10 to 60% of itself, and typically moves a centre by 0.1 eV, or by 0.3 for an early metal's d and 0.7 for a metal's p."}, "notes": ["Our DFT code projects the states on free atoms' orbitals, made orthogonal by Löwdin's method, and our own script averages over energy, so counts and shares are approximate.", "A shell's centre is the mean energy of the middle 80% of its filled states, over all its element's atoms, and its marks are the means around their 10% and 90% points. Its count includes its share of the bonds, so a formally empty shell has one too.", "Energies are from the Fermi level, and states are counted down to −12 eV, or −17 for Si 3p. A shell may have gaps between its marks, so its centre is a mean and needn't be a level. Weight in a distant band can pull a mark far out, and the centre too.", "Densities of states are of both spins, and are converged to about 5%, except beside narrow peaks and in dips. Those at the Fermi level are averaged over about 0.1 eV, so beside a steep edge they take in its tail.", "The rest of the states lies in shells that aren't named, such as most elements' outer s, or in no orbital, as between the atoms. Most metals' empty p shells aren't projected on, so their neighbours' counts and shares take in part of that weight.", "The empty d shell of Ca is projected on for the shares, and not for the counts.", "The d shell of Ca is wide enough to take in part of the neighbours' states, so its weight at the Fermi level can be too high.", "These states are calculated without spin–orbit coupling, which would split Pt 5d."], "caution": "The crystal's structure or ground state is in some doubt; see the notes after the results.", "values": {"filled_shells": {"Pt 5d": {"electrons_per_atom": 9.0, "centre_eV": -4.4, "lower_mark_eV": -6.4, "upper_mark_eV": -2.2}, "Si 3p": {"electrons_per_atom": 2.9, "centre_eV": -4.28, "lower_mark_eV": -8.0, "upper_mark_eV": -0.7}}, "states_at_the_fermi_level_per_eV_per_atom": 0.38, "mean_states_per_eV_per_atom_in_ranges_from_the_fermi_level": {"−1.5 to 0 eV": 0.42, "−0.3 to 0 eV": 0.4, "0 to 0.3 eV": 0.36, "0 to 1.5 eV": 0.35}, "shares_at_the_fermi_level_percent": {"Si 3p": 38, "Pt 5d": 23, "Ca 3d": 19, "the rest": 20}, "states_at_the_fermi_level_per_eV_per_atom_of_its_element": {"Ca 3d": 0.36, "Pt 5d": 0.22, "Si 3p": 0.35}}, "structure": {"cell": {"a": 4.217, "c": 10.104}, "sites": [["Ca", "2a", 0, 0, 0], ["Pt", "4e", 0, 0, 0.3649], ["Si", "4d", 0, 0.5, 0.25]], "relaxed_in": "r²SCAN", "starting_structure": "a calculated one from the Open Quantum Materials Database"}, "ground_state": {"method": "r²SCAN", "program": "our DFT code", "energy_above_hull_meV_per_atom": 82, "magnetic_order": "none"}, "notes_on_the_results": {"notes": ["Within 1.5 eV of the Fermi level the density of states, per eV and atom and averaged over about 0.1 eV, is highest (0.54) at the lower end of that range. Within 1.5 eV of the Fermi level it is lowest (0.32) at +1.00 eV.", "The remaining notes are on the crystal's structure and ground state.", "The crystal lies 82 meV per atom above another structure of this formula, one built by analogy with a form of CaPt₂Ge₂, in space group P4/nmm."]}, "run_times": {"this_property": ["Our DFT code, r²SCAN single point with density of states, 2 runs (5 atoms, 9×9×9 k-mesh, 17×17×17 k-mesh for the density of states): 40 to 41 s each on 4 vCPUs (Intel Xeon).", "Of these, the runs added for the analysis of the shells (methods run: r²SCAN) used 2.7 vCPU-minutes.", "Of these, the runs added for the analysis of the Fermi level (methods run: r²SCAN) used 2.7 vCPU-minutes.", "A calculation may also rest on runs that weren't added for it."]}}